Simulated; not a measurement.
{"formula": "FrKTe4", "space_group": "P4/mmm", "property": "relaxed structure and formation energy", "method": {"name": "r²SCAN+rVV10", "program": "dft", "known_error": "On compounds with a large volume per atom in our tests, it missed measured formation enthalpies by 0.06 eV per atom and volumes by 1.7% on average."}, "notes": ["A learned potential took the relaxation's first steps, and DFT finished it. No distortion of lower symmetry was looked for, except any that an order of spins or orbitals brings, so the crystal may be unstable against one.", "The values with spin–orbit coupling rest on a further run, with no atom moved. All the others leave it out.", "The hull is built from a list of measured and predicted phases of these elements, in the same method. Most of those were relaxed by a learned potential and then loosely by DFT, which in a few left the potential's cell as it was.", "The states at the Fermi level are averaged over about 0.1 eV.", "The formation energy is relative to bcc Fr (a calculated form, as the solid has never been made), bcc K and trigonal Te.", "Our list of phases has no other structure of this formula, so none was compared.", "Nearly all the compounds of Fr from which the hull is built are copies of like elements' compounds, so a missing competing phase is likelier than usual.", "Francium has no stable isotope, so this crystal is radioactive."], "structure": {"cell": {"a": 4.489, "c": 12.013}, "sites": [["Fr", "1a", 0, 0, 0], ["K", "1d", 0.5, 0.5, 0.5], ["Te", "4i", 0, 0.5, 0.2683]], "relaxed_in": "r²SCAN+rVV10", "before_relaxation": {"source": "a guess, made by putting other elements into another crystal's structure, with its cell estimated from like compounds, by learned potentials and a fit to DFT's volumes", "space_group": "P4/mmm", "cell": {"a": 4.552, "c": 12.165}, "sites": [["Fr", "1a", 0, 0, 0], ["K", "1d", 0.5, 0.5, 0.5], ["Te", "4i", 0, 0.5, 0.2656]]}}, "values": {"formation_energy_eV_per_atom": -0.67, "energy_above_hull_meV_per_atom": 65, "band_gap_eV": 0.0, "states_at_fermi_level_per_eV_per_atom": 0.27, "unenhanced_sommerfeld_coefficient_mJ_per_K2_per_mol_of_atoms": 0.64, "density_g_per_cm3": 5.3, "volume_Å3_per_atom": 40.35, "magnetic_order": "none", "formation_energy_with_spin_orbit_eV_per_atom": -0.666, "band_gap_with_spin_orbit_eV": 0.0, "states_at_fermi_level_with_spin_orbit_per_eV_per_atom": 0.28, "dimensions_of_bonding": 3, "is_polar": false, "nearest_neighbours_Å": {"Te–Te": 3.17, "K–Te": 3.58, "Fr–Te": 3.93}, "neighbours": {"Fr": "8 Te at 3.93 Å", "K": "8 Te at 3.58 Å", "Te": "4 Te at 3.17 Å, 2 K at 3.58 Å and 2 Fr at 3.93 Å"}, "lowest_mixture_of_other_formulas": [{"formula": "Fr2Te5", "space_group": "Cmcm", "share_of_atoms": 0.583, "formation_energy_eV_per_atom": -0.648, "structure_is_by_analogy": true}, {"formula": "K2Te3", "space_group": "Pnma", "share_of_atoms": 0.417, "formation_energy_eV_per_atom": -0.858, "structure_is_from": "the Materials Project"}], "energy_above_that_mixture_meV_per_atom": 65}, "notes_on_the_results": {"notes": ["The relaxed crystal is itself among the listed phases, one built by analogy with a form of CsKTe₄.", "No moments survive from a start with parallel spins."]}, "run_times": {"relaxation_and_ground_state": ["The learned potential PET-MAD, first guess at the structure, which DFT may not use (6 atoms): 9 s on 4 vCPUs (AMD EPYC).", "r²SCAN+rVV10 single point, 3 runs (6 atoms): from 15 s (128 k-points, light settings) to 41 s (36 k-points, spin-polarised) on 4 vCPUs (Intel Xeon), summing to 83 s.", "r²SCAN+rVV10 relaxation (6 atoms, 144 k-points, 8 steps): 3.0 min on 4 vCPUs (Intel Xeon).", "r²SCAN+rVV10 relaxation (6 atoms, 384 k-points, 4 steps): 54 s on 16 vCPUs (Intel Xeon).", "r²SCAN+rVV10 single point with band energies (6 atoms, 196 k-points, bands at 111 k-points): 21 s on 16 vCPUs (Intel Xeon).", "r²SCAN+rVV10 single point with density of states (6 atoms, 147 k-points, 1,176-point k-mesh for the density of states): 11 s on 16 vCPUs (Intel Xeon).", "r²SCAN+rVV10+SOC single point with density of states (6 atoms, 147 k-points, 1,176-point k-mesh for the density of states): 2.4 min on 16 vCPUs (Intel Xeon).", "Together these used 80 vCPU-minutes."]}}